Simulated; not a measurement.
{"formula": "BaRhRuO6", "space_group": "P312", "property": "magnetic ordering temperature, exchange couplings and magnons", "method": {"name": "r²SCAN linear response, with a classical Monte Carlo", "program": "The DFT code and UppASD 6.0.2", "known_error": "On insulators it came within a fifth of the measured ordering temperature for 10 of 16 in our first test, but within a quarter for only 3 of 11 in a second, where it gave 0.5 to 5 times the measured one."}, "notes": ["The spins are turned slightly, with all the electrons free to relax, and the energy is mapped on E = −Σ J e·e over pairs of unit vectors, so a positive J favours parallel spins.", "The response is on a k-mesh of 147 points, with 192 empty bands and a smearing of 0.05 eV.", "The Curie–Weiss temperature is much rougher than an ordering temperature, and can have the wrong sign where couplings compete.", "A coupling's neighbours are the number of such pairs that an atom of its first site has, on average.", "The remaining notes are on the crystal's structure and ground state.", "The ground state leaves out spin–orbit coupling, which is strong on Rh and Ru, and can change or remove the moments, and with them the order and any gap.", "r²SCAN can choose the wrong magnetic order, or give one to a crystal that really has none."], "caution": "Some of these results are doubtful; see the notes after them.", "values": {"neel_temperature_K": 282, "mean_field_temperature_K": 546, "curie_weiss_temperature_K": -400, "model_keeps_the_order": true, "magnon_bandwidth_meV": 343, "fastest_magnon_speed_km_per_s": 19, "slowest_magnon_speed_km_per_s": 3.1, "mean_spins_with_what_they_induce_μB": {"Rh": 0.86, "Ru": 1.85}, "chief_couplings": [{"pair": "Rh–Ru", "distance_Å": 3.03, "neighbours": 3, "spins": "opposed", "J_meV": -38.7}, {"pair": "Rh–Ru", "distance_Å": 6.06, "neighbours": 3, "spins": "opposed", "J_meV": -5.7}, {"pair": "Rh–Rh", "distance_Å": 5.25, "neighbours": 6, "spins": "parallel", "J_meV": 1.4}, {"pair": "Ru–Ru", "distance_Å": 5.6, "neighbours": 2, "spins": "opposed", "J_meV": -1.8}]}, "structure": {"cell": {"a": 5.246, "c": 5.595}, "sites": [["Ba", "1a", 0, 0, 0], ["Rh", "1d", "1/3", "2/3", 0.5], ["Ru", "1f", "2/3", "1/3", 0.5], ["O", "6l", 0.3936, 0.0052, 0.3091]], "relaxed_in": "r²SCAN", "starting_structure": "a calculated one from the Alexandria database"}, "ground_state": {"method": "r²SCAN", "program": "dft", "energy_above_hull_meV_per_atom": 21, "magnetic_order": "antiferromagnetic"}, "notes_on_the_results": {"notes": ["In this calculation it is an insulator. That is judged on a k-mesh, between whose points so narrow a gap may close.", "All of one atom's couplings add up to: Rh +144, Ru +138 meV. In such a sum each counts as positive where it favours this order. The model fades them out between 7 and 14 Å, and each sum is of the faded ones, though the chief couplings are given whole. In the model, parallel spins lie 136 meV per spin above this order, with the structure held.", "In the model this order is stable against every small turn, so no spiral, canting or other order lies lower.", "In one direction its order has next to no stiffness, since its layers or chains are hardly coupled or since couplings cancel, and a lone layer or chain of such spins never quite orders. So the Monte Carlo's figure is only an estimate: the temperature at which the order spreads across the finite sample that was simulated, or across one of its layers. Whether and where the real crystal orders would depend on its anisotropy and on quantum fluctuations, which are left out.", "The magnons are from linear spin-wave theory without anisotropy. The highest magnons lie above this calculation's gap of about 0.19 eV, though the theory assumes that they lie far below the electrons' own excitations. So their bandwidth may be far too high.", "Moments on 4d and 5d elements, here Rh and Ru, often shrink when they're turned far, which this model leaves out. Of the insulators on which we first tested this response against measurement, only one had such spins.", "With the same couplings, quantum spins that all had one S would have mean-field and Curie–Weiss temperatures (S + 1)/S times as large as these classical ones. But the model's moments differ in size, and if the real spins do too, no such factor holds.", "The remaining notes are on the crystal's structure and ground state.", "Without a U, the gap in r²SCAN of a compound with moments on an open d shell can be several times too narrow."]}, "run_times": {"this_property": ["r²SCAN single point (18 atoms, 75 k-points, spin-polarised, light settings): 23 s on 4 vCPUs (AMD EPYC).", "r²SCAN single point with exchange couplings (18 atoms, 147 k-points, spin-polarised): 6.4 min on 16 vCPUs (AMD EPYC).", "UppASD, classical Heisenberg Monte Carlo temperature scan with the model's ground state and spin waves (4 spins and 350 couplings per cell, supercells of some thousands of spins): 30 s on 16 vCPUs (Intel Xeon).", "Together these used 1.9 vCPU-hours."]}}